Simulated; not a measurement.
{"formula": "MgZr2Ru5Si2", "space_group": "P4/mbm", "property": "orbital make-up of the electronic states", "method": {"name": "r²SCAN, with Löwdin's projections of the states", "program": "our DFT code", "known_error": "In our tests on 61 crystals, our DFT code and VASP agreed within 0.05 eV on a centre and 1 point on a share nine times in ten, but another choice of orbitals often changes a share by 10 to 60% of itself, and typically moves a centre by 0.1 eV, or by 0.3 for an early metal's d and 0.7 for a metal's p."}, "notes": ["Our DFT code projects the states on free atoms' orbitals, made orthogonal by Löwdin's method, and our own script averages over energy, so counts and shares are approximate.", "A shell's centre is the mean energy of the middle 80% of its filled states, over all its element's atoms, and its marks are the means around their 10% and 90% points. Its count includes its share of the bonds, so a formally empty shell has one too.", "Energies are from the Fermi level, and states are counted down to −12 eV, or −17 for Zr 4d and Si 3p. A shell may have gaps between its marks, so its centre is a mean and needn't be a level. Weight in a distant band can pull a mark far out, and the centre too.", "Densities of states are of both spins, and are converged to about 5%, except beside narrow peaks and in dips. Those at the Fermi level are averaged over about 0.1 eV, so beside a steep edge they take in its tail.", "The rest of the states lies in shells that aren't named, such as most elements' outer s, or in no orbital, as between the atoms. Most metals' empty p shells aren't projected on, so their neighbours' counts and shares take in part of that weight."], "structure": {"cell": {"a": 9.721, "c": 3.239}, "sites": [["Mg", "2a", 0, 0, 0], ["Zr", "4g", 0.1733, 0.6733, 0], ["Ru", "2c", 0, 0.5, 0.5], ["Ru", "8j", 0.0681, 0.2112, 0.5], ["Si", "4g", 0.372, 0.872, 0]], "relaxed_in": "r²SCAN", "starting_structure": "a calculated one from the Alexandria database"}, "values": {"filled_shells": {"Zr 4d": {"electrons_per_atom": 2.8, "centre_eV": -2.38, "lower_mark_eV": -5.2, "upper_mark_eV": -0.5}, "Ru 4d": {"electrons_per_atom": 7.6, "centre_eV": -2.33, "lower_mark_eV": -4.8, "upper_mark_eV": -0.6}, "Si 3p": {"electrons_per_atom": 2.6, "centre_eV": -4.32, "lower_mark_eV": -6.0, "upper_mark_eV": -1.5}}, "states_at_the_fermi_level_per_eV_per_atom": 0.47, "mean_states_per_eV_per_atom_in_ranges_from_the_fermi_level": {"−1.5 to 0 eV": 1.05, "−0.3 to 0 eV": 0.61, "0 to 0.3 eV": 0.41, "0 to 1.5 eV": 0.39}, "shares_at_the_fermi_level_percent": {"Ru 4d": 56, "Zr 4d": 20, "Si 3p": 6, "the rest": 19}, "states_at_the_fermi_level_per_eV_per_atom_of_its_element": {"Zr 4d": 0.47, "Ru 4d": 0.53, "Si 3p": 0.13}}, "ground_state": {"method": "r²SCAN", "program": "our DFT code", "energy_above_hull_meV_per_atom": 34, "magnetic_order": "none"}, "notes_on_the_results": {"notes": ["Within 1.5 eV of the Fermi level the density of states, per eV and atom and averaged over about 0.1 eV, is highest (1.41) at −1.20 eV. Within 1.5 eV of the Fermi level it is lowest (0.20) at +0.80 eV."]}, "run_times": {"this_property": ["Our DFT code, r²SCAN single point with density of states (20 atoms, 176 k-points, 980-point k-mesh for the density of states): 26 s on 16 vCPUs (AMD EPYC)."]}}